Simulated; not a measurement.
{"formula": "Y2Ni2Pd", "space_group": "Immm", "property": "optical response and colour of a metal", "method": {"name": "r²SCAN", "program": "dft", "known_error": "In our tests on 21 metals, its reflectance near 633 nm missed the measured one by 4 percentage points in the median, but by 19 to 28 in copper, TiN and AuAl₂, and in an earlier test by 38 in VN."}, "notes": ["The spectrum is that of independent particles, without local fields or spin–orbit coupling. The free electrons' damping isn't calculated, but taken as 0.1 eV. The transitions between bands are smeared by 0.1 eV, and their lifetimes, which would smooth peaks and dips, are left out.", "A reflectance is a flat surface's at normal incidence, and the colour is that of its mirror reflection in daylight. They and ε are means over polarisations. The film is free-standing and has that mean ε, and the sunlight is AM1.5G. The sphere is far smaller than the wavelength, and a value for a range is a mean over photon energy.", "The lowest plasmon is taken as the first energy at which ε₁ rises through zero with an ε₂ under 2, or under 5 if that zero is sharp. The strongest peak of energy loss can lie far higher."], "structure": {"cell": {"a": 4.083, "b": 5.741, "c": 7.835}, "sites": [["Y", "4i", 0, 0, 0.2839], ["Ni", "4g", 0, 0.2981, 0], ["Pd", "2b", 0, 0.5, 0.5]], "relaxed_in": "r²SCAN", "starting_structure": "a calculated one from the Alexandria database"}, "values": {"unscreened_plasma_energy_of_free_electrons_eV": 3.92, "least_unscreened_plasma_energy_over_polarisations_eV": 3.4, "polarisation_of_plasmon_and_onset": "along a", "lowest_plasmon_eV": 7.0, "interband_onset_eV": null, "reflectance_percent": {"450 nm": 54, "550 nm": 56, "633 nm": 55, "650 nm": 54}, "permittivity_at_633_nm": {"ε1": 0.28, "ε2": 21}, "interband_ε2": {"0.5 eV": 53, "0.75 eV": 35, "1 eV": 32, "1.25 eV": 31, "1.5 eV": 20, "2 eV": 21, "3 eV": 13, "5 eV": 6.0}, "colour_CIELAB": {"L*": 79, "a*": 0, "b*": 1, "C*": 1}, "sunlight_absorbed_by_an_opaque_piece_percent": 42, "daylight_through_a_10_nm_film_percent": 23, "width_of_hyperbolic_range_eV": 0.0, "absorption_of_a_small_sphere_in_water_um2_per_um3": {"400 to 700 nm": 16, "700 to 1350 nm": 5.9}, "mean_interband_ε2_from_800_to_2500_nm": 33}, "ground_state": {"method": "r²SCAN", "program": "dft", "energy_above_hull_meV_per_atom": 68, "magnetic_order": "none"}, "notes_on_the_results": {"notes": ["The free electrons' plasma energy is 3.92 eV (4.3 along a, 3.4 along b and 4.0 along c). The plasmon is given for light polarised along a, where the crystal conducts best. That polarisation's ε₁ first rises through zero at 1.55 eV, but with an ε₂ of 19 that is too damped to count as a plasmon. The lowest zero that is sharp, or has little loss, is the plasmon at 7.00 eV. By axis, the lowest plasmons are: 7.00 eV (a zero at 1.55 eV is too damped) along a, none under 8 eV (a zero at 0.48 eV is too damped) along b and none under 8 eV (a zero at 1.48 eV is too damped) along c.", "For light polarised along a, the ε₂ of the transitions between bands is already over 1 at 0.3 eV, the lowest energy that is looked at, so no onset is given. A clear window, in which it stays under 1 just above the plasmon, is looked for only where the plasmon lies under 5 eV.", "At 633 nm, by axis, ε is 3.9 + 24i along a, −6.7 + 21i along b and 3.6 + 18i along c. Depending on the polarisation, it reflects 55% along a, 61% along b and 49% along c, a contrast of 12 points.", "The absorption of a small sphere of it in water has no strong, clear peak between 0.5 and 5 eV, but rises to 94 μm² per μm³ by 5 eV. The sphere's plasmon needs ε₁ near −3.5 and a small ε₂.", "From 1.48 eV to 2.75 eV, ε₁ is negative for one polarisation and positive for another, and that is the widest of several such stretches. But to count as hyperbolic it has to be larger in size than ε₂ in both, and no such range is 0.05 eV wide. Within that stretch it comes nearest at 2.52 eV, where ε is −5.0 + 15i along a, −5.6 + 15i along b and 4.6 + 16i along c."]}, "run_times": {"this_property": ["r²SCAN single point with independent-particle optics (5 atoms, 720 k-points, 180-point k-mesh for the optics, 92 bands, k·p interpolation between the k-points): 63 s on 4 vCPUs (AMD EPYC)."]}}